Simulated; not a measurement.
{"formula": "Sr3Ga2SbO9", "space_group": "P-3m1", "property": "band gap", "method": {"name": "HSE06, without phonons or spin–orbit coupling", "program": "dft", "known_error": "In our tests HSE06 left no gap in two magnets that are measured to have one of about 1 eV or more."}, "notes": ["The calculation keeps the crystal's symmetry, so it could miss a gap that needs orbitals or charges to order, or atoms to pair.", "The remaining notes are on the crystal's structure and ground state.", "r²SCAN can give a metal moments that are too large, or that the real one lacks, and can choose the wrong order."], "caution": "The crystal's structure or ground state is in some doubt; see the notes after the results.", "structure": {"cell": {"a": 5.54, "c": 6.849}, "sites": [["Sr", "1a", 0, 0, 0], ["Sr", "2d", "1/3", "2/3", 0.3247], ["Ga", "2d", "1/3", "2/3", 0.8352], ["Sb", "1b", 0, 0, 0.5], ["O", "3e", 0.5, 0, 0], ["O", "6i", 0.1665, 0.8335, 0.6665]], "relaxed_in": "r²SCAN", "starting_structure": "a calculated one from the Alexandria database"}, "values": {"band_gap_eV": 0.0, "sizes_of_the_largest_moments_within_atomic_spheres_μB": {"O": 0.3}}, "ground_state": {"method": "r²SCAN", "program": "dft", "energy_above_hull_meV_per_atom": 59, "band_gap_eV": 0.0, "band_gap_with_spin_orbit_eV": 0.0, "magnetic_order": "antiferromagnetic", "kind_of_order_is_decided_in_this_method": false}, "notes_on_the_results": {"notes": ["The remaining notes are on the crystal's structure and ground state.", "The magnetic order is undecided, since the lowest states are too close to rank with confidence.", "The ground state's Fermi level lies about 0.2 eV below a gap of about 2.4 eV, with 2 holes between them for every 30 atoms. The crystal's carriers and moments are those of holes in its anions' p bands. A functional without exact exchange spreads such holes too far, and so can a hybrid on the same symmetric structure. A real crystal would probably trap them, on single anions or in bonds between two, and not be a magnetic metal."]}, "run_times": {"this_property": ["HSE06 single point with band energies (30 atoms, 50 k-points, bands at 5 k-points, spin-polarised): 86 s on 32 vCPUs (AMD EPYC)."]}}